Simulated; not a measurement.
{"formula": "KTeF5", "space_group": "Pbcm", "property": "large polarons", "method": {"name": "r²SCAN, by Fröhlich's model and Feynman's solution of it, from the band masses, the Born charges and the vibrations at Γ", "program": "dft", "known_error": "In our tests on six simple semiconductors and halides, the electrons' coupling lay within 20% of the value that follows from measurements in five (listed by Devreese, arXiv:cond-mat/0004497) and was half of it in CuCl (whose measured phonon we took from memory), and holes, edges of d or f bands and compounds of Pb, Bi or Po weren't tested."}, "notes": ["Spin–orbit coupling is left out. Where an edge is made of the levels of Te, other than s levels, it can change that carrier's mass severalfold, and the other values change with the mass.", "Masses are in electron masses, at the polar phonons' energy from each band edge, and α is the Fröhlich coupling. The model leaves out short-range forces, which can trap a carrier whatever its α.", "Here k is in the reciprocal vectors of the cell that is given.", "The remaining notes are on the crystal's structure and ground state.", "The gap of a halide in r²SCAN is typically 25 to 35% too narrow, by our tests."], "caution": "Some of these results are doubtful; see the notes after them.", "structure": {"cell": {"a": 4.665, "b": 9.184, "c": 11.32}, "sites": [["K", "4c", 0.0071, 0.25, 0], ["Te", "4d", 0.3809, 0.0609, 0.25], ["F", "4d", 0.0968, 0.2089, 0.25], ["F", "8e", 0.1161, 0.512, 0.6268], ["F", "8e", 0.4717, 0.693, 0.1259]], "relaxed_in": "r²SCAN", "starting_structure": "a measured one from the Crystallography Open Database"}, "values": {"electron_frohlich_coupling": 4.65, "electron_polaron_binding_meV": 207, "electron_polaron_mass_m_e": 3.3, "hole_frohlich_coupling": 8.63, "hole_polaron_binding_meV": null, "hole_polaron_mass_m_e": null, "mean_longitudinal_polar_phonon_meV": 42}, "ground_state": {"method": "r²SCAN", "program": "dft", "energy_above_hull_meV_per_atom": 0, "magnetic_order": "none"}, "notes_on_the_results": {"notes": ["ε∞ is 2.11 and ε₀ is 4.41, and 1/ε∞ − 1/ε₀, as a mean over directions, is 0.246. The longitudinal polar modes that screen most lie between 20 and 70 meV. One mean stands for them only roughly.", "Electrons, at Γ: the conductivity mass is 1.0, and α uses ⟨√m⟩² = 1.0. Summed over the polar modes, α is 4.65, and with a mean phonon of 42 meV the length √(ħ/2mω) is 9.5 Å. The polaron is bound by 207 meV, and its mass is 3.3. Another valley at a point near k = (0.5, 0, 0), 0.11 eV further from the gap, is left out.", "Holes, at the zone-boundary point k = (0.5, 0, 0): the conductivity mass is 3.5, and α uses ⟨√m⟩² = 3.5. Summed over the polar modes, α is 8.63, and with a mean phonon of 42 meV the length √(ħ/2mω) is 5.1 Å. The polaron is bound by 450 meV, and its mass is 180. The polaron's binding and mass count as no value, since so strongly coupled a carrier may well trap itself and hop, which a large polaron's model doesn't describe."]}, "run_times": {"this_property": ["r²SCAN DFPT Γ-point phonons, permittivity and Born charges with their ground state (28 atoms, 24 k-points, further k-points of its own for the field's response): 55 s on 16 vCPUs (AMD EPYC).", "r²SCAN single point with band energies, 4 runs (28 atoms, 24 k-points): from 10 s (bands at 17 k-points) to 22 s (bands at 56 k-points) on 16 vCPUs (Intel Xeon), summing to 60 s.", "r²SCAN single point with band energies (28 atoms, 24 k-points, bands at 1 k-point): 17 s on 4 vCPUs (Intel Xeon).", "Together these used 32 vCPU-minutes."]}}